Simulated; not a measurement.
{"formula": "SrSb2F12", "space_group": "P-1", "property": "large polarons", "method": {"name": "r²SCAN+rVV10, by Fröhlich's model and Feynman's solution of it, from the band masses, the Born charges and the vibrations at Γ, with the response to a field in r²SCAN", "program": "dft", "known_error": "In our tests on six simple semiconductors and halides, the electrons' coupling lay within 20% of the value that follows from measurements in five (listed by Devreese, arXiv:cond-mat/0004497) and was half of it in CuCl (whose measured phonon we took from memory), and holes, edges of d or f bands and compounds of Pb, Bi or Po weren't tested."}, "notes": ["Spin–orbit coupling is left out. Where an edge is made of the levels of Sb, other than s levels, it can change that carrier's mass severalfold, and the other values change with the mass.", "Masses are in electron masses, at the polar phonons' energy from each band edge, and α is the Fröhlich coupling. The model leaves out short-range forces, which can trap a carrier whatever its α.", "Here k is in the reciprocal vectors of the cell that is given.", "The remaining notes are on the crystal's structure and ground state.", "The gap of a halide in r²SCAN+rVV10 is typically 25 to 35% too narrow, by our tests."], "caution": "Some of these results are doubtful; see the notes after them.", "structure": {"cell": {"a": 4.785, "b": 4.815, "c": 8.762, "alpha": 100.92, "beta": 91.37, "gamma": 97.77}, "sites": [["Sr", "1a", 0, 0, 0], ["Sb", "2i", 0.4113, 0.3062, 0.7246], ["F", "2i", 0.1704, 0.9541, 0.717], ["F", "2i", 0.1295, 0.4531, 0.8615], ["F", "2i", 0.2404, 0.4049, 0.555], ["F", "2i", 0.3559, 0.3358, 0.2115], ["F", "2i", 0.3041, 0.8594, 0.3832], ["F", "2i", 0.4425, 0.7946, 0.0872]], "relaxed_in": "r²SCAN+rVV10", "starting_structure": "a guess, made by putting other elements into another crystal's structure, and relaxing or resizing it with learned potentials"}, "values": {"electron_frohlich_coupling": 5.34, "electron_polaron_binding_meV": 203, "electron_polaron_mass_m_e": 3.5, "hole_frohlich_coupling": null, "hole_polaron_binding_meV": null, "hole_polaron_mass_m_e": null, "mean_longitudinal_polar_phonon_meV": 35}, "ground_state": {"method": "r²SCAN+rVV10", "program": "dft", "energy_above_hull_meV_per_atom": 0, "magnetic_order": "none"}, "notes_on_the_results": {"notes": ["ε∞ is 2.21 and ε₀ is 6.46, and 1/ε∞ − 1/ε₀, as a mean over directions, is 0.297. The longitudinal polar modes that screen most lie between 14 and 88 meV. One mean stands for them only roughly.", "Electrons, at Γ: the conductivity mass is 0.75, and α uses ⟨√m⟩² = 0.75. Summed over the polar modes, α is 5.34, and with a mean phonon of 35 meV the length √(ħ/2mω) is 12.1 Å. The polaron is bound by 203 meV, and its mass is 3.5.", "Holes, at the zone-boundary point k = (0, 0, 0.5): the conductivity mass is 10, and α uses ⟨√m⟩² = 15. Summed over the polar modes, α is 23.71, and with a mean phonon of 35 meV the length √(ħ/2mω) is 2.7 Å. The polaron is bound by 2210 meV, and its mass is 220000. With the band's anisotropy, the coupling is taken to add to the polaron's mass as α = 32.51 would in a round band. By direction and band, the masses run from about 4.6 to 66 or more, so one mass stands for them only roughly. The polaron's binding and mass are unsure, since so strongly coupled a carrier may well trap itself and hop, which a large polaron's model doesn't describe. None of these numbers for the holes counts as a value, since in r²SCAN+rVV10 another valley at a point near k = (0.37, 0.31, 0.26), or a flat stretch of the band, lies within 0.05 eV of their edge, and the model leaves that out.", "The remaining notes are on the crystal's structure and ground state.", "The crystal's relaxation moved far from the starting structure."]}, "run_times": {"this_property": ["r²SCAN+rVV10 finite-difference Γ-point phonons with their ground state (15 atoms, 48 k-points): 76 s on 16 vCPUs (AMD EPYC).", "r²SCAN DFPT permittivity and Born charges with their ground state (15 atoms, 48 k-points, further k-points of its own for the field's response): 15 s on 16 vCPUs (AMD EPYC).", "r²SCAN+rVV10 single point with band energies, 5 runs (15 atoms, 48 k-points): from 4 s (bands at 45 k-points) to 9 s (bands at 189 k-points) on 16 vCPUs (AMD EPYC), summing to 33 s.", "Together these used 33 vCPU-minutes."]}}